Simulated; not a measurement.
{"formula": "Ce2Th2Te7", "space_group": "Cm", "property": "Bader charges", "method": {"name": "r²SCAN+rVV10, with Bader's analysis of the density", "program": "our DFT code", "known_error": "In our tests on over 100 crystals, our DFT code's and VASP's mean charges of an element differed by 0.01 e in the median, and by about 0.3 e at most, in perchlorates, where our DFT code's match a calculation with all the electrons."}, "notes": ["Sites are numbered by element in the order of the structure's list, and are given only where an element's atoms differ by 0.05 e or more.", "A Bader charge is not an oxidation state: in a salt it's usually smaller, and in an alloy it also counts how the atoms share the space.", "Our own script averages the atoms' charges, and gives any maximum of the density on a bond between two like atoms of a non-metal or metalloid to those atoms.", "Electrons between the atoms, as in an electride, count as an atom's unless the density has a maximum there.", "The values leave out spin–orbit coupling.", "The remaining notes are on the crystal's structure and ground state.", "r²SCAN leaves the 4f electron of trivalent Ce at the Fermi level, which can make an insulator a metal. A partly filled 4f shell has several states in r²SCAN, and a calculation can end in one that is up to 0.1 eV per atom above the lowest.", "r²SCAN+rVV10 can give a metal moments that are too large, or that the real one lacks, and can choose the wrong order."], "caution": "The crystal's structure or ground state is in some doubt; see the notes after the results.", "values": {"mean_charges_e": {"Ce": 1.68, "Th": 2.0, "Te": -1.05}, "charges_of_unlike_sites_e": {"Te1": -1.07, "Te2": -1.02, "Te3": -1.07, "Te4": -1.01, "Te5": -1.09, "Te6": -1.08, "Te7": -1.02}, "mean_basin_volumes_Å3": {"Ce": 22.3, "Th": 23.7, "Te": 38.2}}, "structure": {"cell": {"a": 18.759, "b": 4.479, "c": 9.913, "beta": 120.29}, "sites": [["Ce", "2a", 0, 0, 0], ["Ce", "2a", 0.4729, 0, 0.4631], ["Th", "2a", 0.2323, 0, 0.4687], ["Th", "2a", 0.73, 0, 0.9177], ["Te", "2a", 0.1236, 0, 0.6377], ["Te", "2a", 0.2191, 0, 0.1378], ["Te", "2a", 0.3401, 0, 0.8531], ["Te", "2a", 0.5443, 0, 0.8338], ["Te", "2a", 0.5944, 0, 0.2927], ["Te", "2a", 0.8642, 0, 0.5472], ["Te", "2a", 0.9099, 0, 0.2057]], "relaxed_in": "r²SCAN+rVV10", "starting_structure": "a calculated one from the Alexandria database"}, "ground_state": {"method": "r²SCAN+rVV10", "program": "our DFT code", "energy_above_hull_meV_per_atom": 13, "magnetic_order": "ferrimagnetic", "kind_of_order_is_decided_in_this_method": false}, "notes_on_the_results": {"notes": ["The remaining notes are on the crystal's structure and ground state.", "The crystal's relaxation began in space group Imm2 with 11 atoms in the primitive cell, and didn't keep that symmetry.", "The magnetic order is undecided, since the lowest states are too close to rank with confidence. Its opposed Ce moments are equal, as in an antiferromagnet, and it counts as ferrimagnetic only because no symmetry relates their sites.", "The ground state's bands, in r²SCAN+rVV10, touch or overlap only slightly, and that functional can close a real gap."]}, "run_times": {"this_property": ["Our DFT code, r²SCAN+rVV10 single point with Bader charges, with its SCF unconverged (22 atoms, 135 k-points, spin-polarised): 47 min on 16 vCPUs (Intel Xeon).", "Our DFT code, r²SCAN+rVV10 single point with Bader charges (22 atoms, 135 k-points, spin-polarised): 1.8 h on 32 vCPUs (Intel Xeon).", "Together these used 70 vCPU-hours."]}}